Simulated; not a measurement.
{"property": "hyperfine couplings of a paramagnetic defect, as ESR and ENDOR would see them", "host": "diamond", "formula": "C", "defect": "Cd on a site of C", "symbol": "Cd_C", "charge": -1, "spin_S": "1/2", "method": "Every coupling is calculated by DFT, and not measured, in the plane-wave PAW program VASP 6.6.1 (a patched build), with the tensors as in Szász, Hornos, Marsman and Gali (Phys. Rev. B 88, 075202). Each is under its method's name: the screened hybrid HSE06; DD-PBE0, an unscreened hybrid with a share of 1/ε∞ = 0.173 of exact exchange (with ε∞ from r²SCAN in our DFT code); the meta-GGA r²SCAN; or the GGA PBEsol. With less exact exchange a trapped carrier tends to spread further. The cell has 216 sites, on r²SCAN's lattice from our DFT code, with the Γ point alone, a cutoff of 400 eV and the PAW files C and Cd_GW. The starting structure and the spin came from an earlier search over sites, shapes and spins, in r²SCAN and HSE06 in our DFT code. HSE06 relaxed it at that spin, aiming at forces under 0.05 eV/Å. Each method was then made self-consistent at that one structure and spin, from HSE06's orbitals. The contact term includes VASP's perturbative term for the core's polarisation at C, which VASP finds with a GGA's potential in every method. It leaves out the frozen core's polarisation at Cd. The calculation is scalar-relativistic, with no spin–orbit coupling, and so has no g shift and no orbital term. It has no vibrations either. Nuclear spins, moments and abundances are from EasySpin's table, after Stone (IAEA INDC(NDS)-0658 and 0650).", "lab_check": "For nuclei other than transition-metal guests' own, the method passed its check against 73 measured couplings of 45 centres: HSE06's median error in a coupling's size was 7%, with 65 within 30%. DD-PBE0's was 7%, r²SCAN's 10% and PBEsol's 19%. HSE06's median error in 16 measured quadrupole couplings' sizes was 8%, and 58 of 71 centres had the point group of their source's model. Signs weren't checked, and many of the measured values were read from abstracts or from others' tables. Another 8 measured centres have no finished calculation.", "known_error": "In tests in HSE06 on a few centres, the largest coupling of the atom with the most spin changed by up to 7% in a cell twice as large (5 centres, in SiC, AlN, Si₃N₄ and HfO₂), by up to 3% with a higher cutoff and finer grids (9 centres), and by under 1% when relaxed further (10). In the first two of those tests, weaker couplings changed by up to 11% and 6%. All of those were at the Γ point. For five more centres in smaller cells of InGaZnO₄, In₂O₃ and ZnO, three of them at a mean-value point, the higher cutoff and finer grids changed none by over 4%. In narrower gaps the spin reaches further, and the errors are larger: for Se⁺ in Si, in PBEsol, 512 sites on a mesh changed the nearest Si's coupling by about 20%, and a weaker one by over a factor of two. Each PAW file was tested on a few small radicals or free ions, against all-electron X2C in PySCF in the same functional, with the coupling's operator by our own code. Each isotope below has VASP's error in a for the worst test with s-like spin, and for the worst with pure p or d spin, whose a comes from polarisation alone, where there was such a test. Those errors are percentages of the all-electron HSE06 value, and a positive one lies on the side away from zero. With p or d spin, much of r²SCAN's and PBEsol's difference from HSE06 in a is this error in the core's treatment, so b and the atoms' spins compare the functionals more fairly. The field gradients weren't tested in that way. Quadrupole couplings of B, Zn, Ga, Ge and In may be somewhat off. Searching 47 defects again, with three times the random moves, found a state that was over 0.1 eV lower at 5 of their 154 stable charges (3%), all in oxides.", "definitions": "Couplings are for H = S·A·I, with the state's whole spin S, and include the sign of the isotope's magnetic moment. The isotropic part a is the contact term. The axial part b is half of the dipolar principal value of largest size, so an axial tensor has a + 2b along its axis and a − b across it. At g = 2, 28.0 MHz splits a line by 1 mT. Vzz is the electric field gradient's principal value of largest size, and η is |Vxx − Vyy|/|Vzz|. In the methods other than HSE06, b and Vzz are from the principal values whose axes lie nearest to HSE06's. An atom's spin is the net spin, in electrons, of all the space that is nearer to it than to any other atom, so a vacancy's is shared among its neighbours. The parts by angular momentum are those within its PAW sphere, which misses much of a diffuse orbital and can take in some of a neighbour's. Places are in Å from the defect's middle. They and the axes are in the Cartesian frame of the primitive cell below. A small v is a vacancy.", "notes": ["In PBEsol the spin has clearly less symmetry than the point group given, so the values there are means over unlike nuclei or directions.", "A list of an atom's neighbours stops at twelve, so more can lie within its range of lengths."], "structure_in_HSE06": {"in_words": "One Cd lies on a 4-fold site of C, with 12 C at 1.90 to 2.60 Å.", "atoms_as_element_x_y_z_spin": ["Cd 0.00 0.00 0.00 0.12", "C -1.14 1.07 1.07 0.05", "C 1.07 1.07 -1.15 0.05", "C 1.07 -1.15 1.07 0.05", "C -1.11 -1.12 -1.12 0.45"]}, "spin_on_all_atoms_by_element": {"HSE06": {"C": 0.88, "Cd": 0.12}, "DD-PBE0": {"C": 0.88, "Cd": 0.12}, "r²SCAN": {"C": 0.89, "Cd": 0.12}, "PBEsol": {"C": 0.88, "Cd": 0.12}}, "isotopes": {"¹¹¹Cd": {"I": "1/2", "γ/2π_MHz/T": -9.069, "natural_abundance_percent": 12.8, "tests_on_radicals": {"with s-like spin": {"all_electron_a_in_HSE06_MHz": -3658, "VASP's_error_percent": {"HSE06": -2, "r²SCAN": -4, "PBEsol": 2}}, "VASP's_error_in_b_in_HSE06_percent": 3}}, "¹³C": {"I": "1/2", "γ/2π_MHz/T": 10.708, "natural_abundance_percent": 1.07, "tests_on_radicals": {"with s-like spin": {"all_electron_a_in_HSE06_MHz": 288, "VASP's_error_percent": {"HSE06": 1, "r²SCAN": 9, "PBEsol": 5}}, "with pure p spin": {"all_electron_a_in_HSE06_MHz": 83.2, "VASP's_error_percent": {"HSE06": 5, "r²SCAN": 40, "PBEsol": 19}}, "VASP's_error_in_b_in_HSE06_percent": 3}}}, "about_the_shells": "No symmetry was imposed on the runs. The approximate point group has those of the crystal's operations that keep the nearby atoms within 0.07 Å (0.2 Å in a flexible network, if its bonds match), and the main spins and their couplings within 15%, in HSE06 or on a mesh if one was run. Spins and tensors are averaged over it, since the supercell and its k-point often have less symmetry than the defect. Where they split like nuclei by more than that, the group found is too low. A shell is the nuclei of one element that lie about as far from the defect's middle and whose principal values match within about 5% of the largest, by symmetry or by chance. Its values are their mean, and its place, neighbours and axis are those of one of them. Only the defect's own atoms, those with the most spin and the most strongly coupled are given, and none that lies nearly as close to the defect's image in the next cell. The values are for one frozen structure, whose spin can be gathered on fewer atoms than ESR finds. A real centre that hops or tunnels between like distortions shows their average, and one on another of the host's sites may differ.", "approximate_point_group": "C3v", "shells": [{"nucleus": "¹¹¹Cd", "count": 1, "role": "the defect's own", "place_Å": "0.00 0.00 0.00", "from_the_nearest_atom_with_the_most_spin_Å": 1.94, "neighbours": "12 C at 1.90 to 2.60 Å", "spin_on_each_atom": {"HSE06": 0.118, "DD-PBE0": 0.12, "r²SCAN": 0.115, "PBEsol": 0.124}, "spin_in_its_sphere_in_HSE06": {"s": -0.009, "p": 0.123, "d": 0.076, "f": 0.009}, "isotropic_a_MHz": {"HSE06": 328, "DD-PBE0": 276, "r²SCAN": 310, "PBEsol": 108}, "axial_b_MHz": {"HSE06": -163, "DD-PBE0": -161, "r²SCAN": -155, "PBEsol": -115}, "principal_values_in_HSE06_MHz": [491, 491, 2.85], "axis_of_b_in_HSE06": "0.58 0.58 0.58"}, {"nucleus": "¹³C", "count": 1, "role": "the one with the most spin in HSE06", "place_Å": "-1.11 -1.12 -1.12", "neighbours": "3 C at 1.49 Å and 1 Cd at 1.94 Å", "spin_on_each_atom": {"HSE06": 0.451, "DD-PBE0": 0.432, "r²SCAN": 0.435, "PBEsol": 0.317}, "spin_in_its_sphere_in_HSE06": {"s": 0.02, "p": 0.303}, "isotropic_a_MHz": {"HSE06": 71.6, "DD-PBE0": 62.2, "r²SCAN": 94.7, "PBEsol": 30.9}, "core's_part_of_a_in_HSE06_MHz": -67.9, "axial_b_MHz": {"HSE06": 56.0, "DD-PBE0": 54.0, "r²SCAN": 56.1, "PBEsol": 39.3}, "principal_values_in_HSE06_MHz": [184, 15.7, 15.7], "axis_of_b_in_HSE06": "0.58 0.58 0.58"}, {"nucleus": "¹³C", "count": 3, "place_Å": "-2.72 -0.91 -2.73", "from_the_nearest_atom_with_the_most_spin_Å": 2.29, "neighbours": "4 C at 1.52 to 1.55 Å", "spin_on_each_atom": {"HSE06": 0.035, "DD-PBE0": 0.034, "r²SCAN": 0.035, "PBEsol": 0.028}, "spin_in_its_sphere_in_HSE06": {"s": 0.005, "p": 0.022}, "isotropic_a_MHz": {"HSE06": 33.8, "DD-PBE0": 32.6, "r²SCAN": 36.1, "PBEsol": 25.4}, "core's_part_of_a_in_HSE06_MHz": -4.01, "axial_b_MHz": {"HSE06": 4.47, "DD-PBE0": 4.38, "r²SCAN": 4.54, "PBEsol": 3.5}, "principal_values_in_HSE06_MHz": [42.8, 29.5, 29.2], "axis_of_b_in_HSE06": "0.62 0.48 0.62"}, {"nucleus": "¹³C", "count": 3, "place_Å": "-1.83 -1.84 -0.04", "from_the_nearest_atom_with_the_most_spin_Å": 1.49, "neighbours": "4 C at 1.49 to 1.56 Å", "spin_on_each_atom": {"HSE06": -0.002, "DD-PBE0": 0.0, "r²SCAN": -0.003, "PBEsol": 0.006}, "spin_in_its_sphere_in_HSE06": {"s": -0.003, "p": -0.01}, "isotropic_a_MHz": {"HSE06": -19.8, "DD-PBE0": -17.9, "r²SCAN": -18.7, "PBEsol": -10.9}, "core's_part_of_a_in_HSE06_MHz": 1.65, "axial_b_MHz": {"HSE06": 1.01, "DD-PBE0": 1.05, "r²SCAN": 1.08, "PBEsol": 1.05}, "principal_values_in_HSE06_MHz": [-21.7, -19.9, -17.8]}, {"nucleus": "¹³C", "count": 3, "place_Å": "1.07 1.07 -1.15", "from_the_nearest_atom_with_the_most_spin_Å": 3.09, "neighbours": "3 C at 1.48 to 1.50 Å and 1 Cd at 1.90 Å", "spin_on_each_atom": {"HSE06": 0.049, "DD-PBE0": 0.051, "r²SCAN": 0.051, "PBEsol": 0.071}, "spin_in_its_sphere_in_HSE06": {"s": 0.002, "p": 0.032}, "isotropic_a_MHz": {"HSE06": 4.41, "DD-PBE0": 3.59, "r²SCAN": 5.64, "PBEsol": 3.64}, "core's_part_of_a_in_HSE06_MHz": -7.34, "axial_b_MHz": {"HSE06": 6.53, "DD-PBE0": 6.64, "r²SCAN": 6.95, "PBEsol": 8.37}, "principal_values_in_HSE06_MHz": [17.5, -2.4, -1.85], "axis_of_b_in_HSE06": "0.68 0.68 -0.30"}, {"nucleus": "¹³C", "count": 3, "place_Å": "2.69 2.68 -0.92", "from_the_nearest_atom_with_the_most_spin_Å": 5.38, "neighbours": "4 C at 1.52 to 1.55 Å", "spin_on_each_atom": {"HSE06": 0.009, "DD-PBE0": 0.009, "r²SCAN": 0.01, "PBEsol": 0.011}, "spin_in_its_sphere_in_HSE06": {"s": 0.002, "p": 0.005}, "isotropic_a_MHz": {"HSE06": 9.28, "DD-PBE0": 9.43, "r²SCAN": 10.4, "PBEsol": 9.94}, "core's_part_of_a_in_HSE06_MHz": -1.02, "axial_b_MHz": {"HSE06": 1.25, "DD-PBE0": 1.29, "r²SCAN": 1.36, "PBEsol": 1.4}, "principal_values_in_HSE06_MHz": [11.8, 8.11, 7.96], "axis_of_b_in_HSE06": "0.65 0.65 -0.40"}, {"nucleus": "¹³C", "count": 3, "place_Å": "-0.02 -3.60 -3.60", "from_the_nearest_atom_with_the_most_spin_Å": 3.67, "neighbours": "4 C at 1.52 to 1.54 Å", "spin_on_each_atom": {"HSE06": 0.008, "DD-PBE0": 0.008, "r²SCAN": 0.009, "PBEsol": 0.007}, "spin_in_its_sphere_in_HSE06": {"s": 0.001, "p": 0.005}, "isotropic_a_MHz": {"HSE06": 6.65, "DD-PBE0": 6.49, "r²SCAN": 7.42, "PBEsol": 5.23}, "core's_part_of_a_in_HSE06_MHz": -0.97, "axial_b_MHz": {"HSE06": 1.29, "DD-PBE0": 1.28, "r²SCAN": 1.37, "PBEsol": 1.06}, "principal_values_in_HSE06_MHz": [9.24, 5.44, 5.29], "axis_of_b_in_HSE06": "-0.41 0.65 0.65"}, {"nucleus": "¹³C", "count": 3, "place_Å": "0.86 0.86 2.65", "from_the_nearest_atom_with_the_most_spin_Å": 4.7, "neighbours": "4 C at 1.54 to 1.57 Å", "spin_on_each_atom": {"HSE06": 0.004, "DD-PBE0": 0.004, "r²SCAN": 0.004, "PBEsol": 0.005}, "spin_in_its_sphere_in_HSE06": {"s": 0.001, "p": 0.002}, "isotropic_a_MHz": {"HSE06": 4.81, "DD-PBE0": 4.86, "r²SCAN": 5.49, "PBEsol": 4.24}, "core's_part_of_a_in_HSE06_MHz": -0.28, "axial_b_MHz": {"HSE06": 0.45, "DD-PBE0": 0.45, "r²SCAN": 0.46, "PBEsol": 0.36}, "principal_values_in_HSE06_MHz": [5.71, 4.47, 4.26], "axis_of_b_in_HSE06": "-0.05 -0.05 1.00"}], "agreement_between_methods": {"about": "Each is against HSE06. The overlap is 1 − Σ|s − s′|/Σ(|s| + |s′|) over all atoms, and is 1 where their spins are the same. The counts and the mean are over the shells above that have a principal value of 5 MHz or more in HSE06, and the mean is of the changes' sizes, in the principal value whose axis lies nearest to that of HSE06's largest.", "DD-PBE0": {"overlap_of_the_atoms'_spins": 0.98, "shells_with_the_same_sign_of_a": "8 of 8", "same_strongest_shell": true, "mean_change_in_the_largest_principal_value_percent": 5}, "r²SCAN": {"overlap_of_the_atoms'_spins": 0.97, "shells_with_the_same_sign_of_a": "8 of 8", "same_strongest_shell": true, "mean_change_in_the_largest_principal_value_percent": 9}, "PBEsol": {"overlap_of_the_atoms'_spins": 0.84, "shells_with_the_same_sign_of_a": "8 of 8", "same_strongest_shell": true, "mean_change_in_the_largest_principal_value_percent": 27}}, "host_crystal": {"space_group": "Fd-3m", "primitive_cell_Å": ["0.0000 1.7799 -1.7799", "-1.7799 -1.7799 0.0000", "0.0000 1.7799 1.7799"], "supercell_matrix": [[-3, 0, 3], [-3, 0, -3], [-3, -6, -3]], "nearest_image_Å": 10.7}, "run_times": ["a rough start in PBEsol or PBEsol+U, an HSE06 relaxation, and the couplings in HSE06 and then in the three other methods, in VASP (216 atoms): 3,118 s on 16 vCPUs (Intel Xeon)."]}